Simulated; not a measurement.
{"formula": "SiC", "space_group": "R3m", "property": "point defect", "of": {"defect": "C vacancy", "site": ["C", "3a", 0, 0, 0.3285]}, "method": {"name": "r²SCAN supercell at one k-point, searched from several starting structures in PBEsol, corrected for its size, and set against HSE06's band edges", "program": "VASP 6.6.1, with our DFT code for the band edges and the permittivity, and pydefect 0.10.1 for the correction", "known_error": "Seven anion vacancies' levels were 0.6 eV from measured ones on average; formation energies were 0.5 eV off for Schottky and Frenkel pairs, nearly all in halides, and a like calculation of neutral oxygen vacancies was 0.8 eV off."}, "notes": ["Charges from +4 to −2 were calculated, in a supercell of 544 atoms whose images lie 12.3 Å apart. There, at one mean-value k-point, away from Γ, VASP relaxed 20 defect structures with PBEsol, and then, with r²SCAN, the best at each charge that the defect held. A relaxation stops, often at its first step in the second functional, once it is predicted to gain under 4 meV more in the first or 8 meV in the second, and that gain is counted. One that runs out of steps may have up to 50 meV left. The size correction (after Kumagai and Oba) uses a static permittivity of 9.8 to 10.3 by axis. Of three sites it is on the one that is lowest at a charge of +4, by 0.09 and 0.12 eV in PBEsol. Its other charges were started only there, and on another site its levels may differ. Of the 17 sites that C has, only three were calculated.", "The remaining notes are on the crystal's structure and ground state.", "The gap in r²SCAN is typically 20 to 30% too narrow, by our tests."], "caution": "Some of these results are doubtful; see the notes after them.", "values": {"stable_charges": null, "transition_levels": null, "formation_energy_with_fermi_level_at_valence_band_top_eV": null, "formation_energy_with_fermi_level_in_mid_gap_eV": null}, "structure": {"cell": {"a": 3.078, "c": 128.457}, "sites": [["Si", "3a", 0, 0, 0], ["Si", "3a", 0, 0, 0.0392], ["Si", "3a", 0, 0, 0.0784], ["Si", "3a", 0, 0, 0.1177], ["Si", "3a", 0, 0, 0.1569], ["Si", "3a", 0, 0, 0.1961], ["Si", "3a", 0, 0, 0.2353], ["Si", "3a", 0, 0, 0.2745], ["Si", "3a", 0, 0, 0.3138], ["Si", "3a", 0, 0, 0.3922], ["Si", "3a", 0, 0, 0.4706], ["Si", "3a", 0, 0, 0.549], ["Si", "3a", 0, 0, 0.6275], ["Si", "3a", 0, 0, 0.6863], ["Si", "3a", 0, 0, 0.7647], ["Si", "3a", 0, 0, 0.8432], ["Si", "3a", 0, 0, 0.9216], ["C", "3a", 0, 0, 0.0147], ["C", "3a", 0, 0, 0.0539], ["C", "3a", 0, 0, 0.0931], ["C", "3a", 0, 0, 0.1324], ["C", "3a", 0, 0, 0.1716], ["C", "3a", 0, 0, 0.2108], ["C", "3a", 0, 0, 0.25], ["C", "3a", 0, 0, 0.2892], ["C", "3a", 0, 0, 0.3285], ["C", "3a", 0, 0, 0.4069], ["C", "3a", 0, 0, 0.4854], ["C", "3a", 0, 0, 0.5638], ["C", "3a", 0, 0, 0.6422], ["C", "3a", 0, 0, 0.701], ["C", "3a", 0, 0, 0.7795], ["C", "3a", 0, 0, 0.8579], ["C", "3a", 0, 0, 0.9363]], "relaxed_in": "r²SCAN", "starting_structure": "a measured one from the Crystallography Open Database"}, "ground_state": {"method": "r²SCAN", "program": "our DFT code", "energy_above_hull_meV_per_atom": 0, "magnetic_order": "none"}, "notes_on_the_results": {"notes": ["The band edges are HSE06's, by our DFT code, 2.9 eV apart. Aligned by the mean electrostatic potential, HSE06's valence-band top lies 0.49 eV below r²SCAN's, and its conduction-band bottom 0.03 eV above r²SCAN's, whose gap is 2.42 eV with the supercell's settings. Unless it is said below, a deep level stays put while those edges move, so its depth changes by that edge's shift.", "The defect's levels aren't settled, since at a charge of +2 and −2 a run didn't finish or didn't settle.", "The study goes on without counting those runs of the defect, so none of the numbers below is settled. As the Fermi level rises through the gap, the defect's charge goes from +2 to +1, then 0, then −1, then −2. (+2/+1) lies 1.72 eV above the valence-band top and 1.21 eV below the conduction-band bottom. (+1/0) lies 1.93 eV above the valence-band top and 1.00 eV below the conduction-band bottom. (0/−1) lies 2.84 eV above the valence-band top and 0.10 eV below the conduction-band bottom. (−1/−2) lies 2.86 eV above the valence-band top and 0.07 eV below the conduction-band bottom.", "At a charge of +2, its 4 nearest Si (at first 1.89 Å away) move about 0.15 Å outwards. At a charge of +1, with one unpaired electron and 55% of the atoms' spin on four Si, its 4 nearest Si (at first 1.89 Å away) move about 0.05 Å outwards. At a charge of 0, its 4 nearest Si (at first 1.89 Å away) move about 0.05 Å inwards. At a charge of −1, with one unpaired electron and 56% of the atoms' spin on four Si and one C, its 4 nearest Si (at first 1.89 Å away) move about 0.1 Å inwards. At a charge of −2, its 4 nearest Si (at first 1.89 Å away) move by up to 0.7 Å inwards.", "Formation energy, not settled: 3.58 eV with the Fermi level in mid-gap (0.65 eV at the valence-band top and 4.13 eV at the conduction-band bottom), under the conditions of growth that favour the defect most, with a chemical potential, counted from the element at 0 K, of −0.60 eV for C, in equilibrium with elemental Si. Under the conditions that favour it least, it costs 0.60 eV more.", "At a charge of +1 the defect can capture a hole from the valence-band top, which frees 1.72 eV. Its luminescence isn't settled, since its levels aren't, so these numbers are only for information. The atoms then move, by 1.8 amu^½ Å in mass-weighted distance, and give 0.56 eV to phonons, so the emission peaks at 1.16 eV. By the forces that set off that motion, the phonons' mean energy is 69 meV, and so the Huang–Rhys factor is 8.1. That makes the band 0.46 eV wide at half its height in the cold, and 0.50 eV at 300 K. The two states' parabolas cross 0.60 eV up, which is the classical barrier to capture without light. Any error in HSE06's gap passes into these energies.", "At a charge of +2 and −2 at least one starting structure didn't settle, or rearranged the whole cell, and is left out. That near the conduction-band bottom, and at so high a charge, (−1/−2) may not lie in the gap at all, given the error of the correction for the cell's size."]}, "run_times": {"this_property": ["Our DFT code, r²SCAN single point (34 atoms, 64 k-points): 21 s on 4 vCPUs (Intel Xeon Platinum 8488C).", "Our DFT code, HSE06 single point with band energies (34 atoms, 64 k-points, bands at 1 k-point): 2.5 min on 16 vCPUs (AMD EPYC).", "Our DFT code, r²SCAN single point with band energies (34 atoms, 100 k-points, bands at 4 k-points): 36 s on 4 vCPUs (Intel Xeon Platinum 8175M).", "Our DFT code, r²SCAN DFPT Γ-point phonons, permittivity and Born charges with their ground state (34 atoms, 64 k-points, further k-points of its own for the field's response): 3.0 min on 16 vCPUs (AMD EPYC).", "pydefect, finite-size charge corrections, 21 runs: 6 to 12 s each on 4 vCPUs, summing to 3.3 min.", "Its runs, timed or not, include those on the perfect crystal, and any on an element, but not those behind its hull of competing phases."]}}